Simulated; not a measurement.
{"formula": "FeGa2VO6", "space_group": "C2/c", "property": "electric field gradients and quadrupole couplings", "method": {"name": "r²SCAN+U (U = 2.5 eV on Fe and 1 eV on V)", "program": "dft", "known_error": "In our tests on 74 crystals, none a known magnet or with a U, 83 quadrupole couplings lay typically 10% from the measured ones, but small ones can be far off, and in four salts with nearly degenerate d orbitals Fe's Mössbauer splittings were mostly 1.6 to 3 times too large."}, "notes": ["The gradients are for atoms at rest. Vzz is the tensor's principal value of largest size. A coupling is the size of eQVzz/h, for the isotope's tabulated quadrupole moment Q (Stone, IAEA, INDC(NDS)-0833, 2021). A site's number counts its element's sites in the structure's order.", "The gradients are those of the magnetic state, whose order, uneven filling of the orbitals or slight distortion can give a site a gradient or an asymmetry that the structure's symmetry forbids. Where it makes a site's atoms differ, the largest is given. An NQR line leaves out the hyperfine field of that order, which would split it.", "The remaining notes are on the crystal's structure and ground state.", "In our tests on oxides, the gap in r²SCAN with a U missed measured ones by 0.5 eV on average, and was about as often too wide as too narrow.", "r²SCAN+U can choose the wrong magnetic order, or give one to a crystal that really has none."], "caution": "Some of these results are doubtful; see the notes after them.", "structure": {"cell": {"a": 9.542, "b": 9.007, "c": 5.172, "beta": 99.07}, "sites": [["Fe", "4e", 0, 0.0876, 0.25], ["Ga", "8f", 0.1884, 0.4087, 0.303], ["V", "4e", 0, 0.7384, 0.25], ["O", "8f", 0.1009, 0.2643, 0.084], ["O", "8f", 0.1164, 0.0982, 0.6418], ["O", "8f", 0.1345, 0.4141, 0.6315]], "relaxed_in": "r²SCAN+U (U = 2.5 eV on Fe and 1 eV on V)", "starting_structure": "a calculated one from the Alexandria database"}, "values": {"sites": {"Fe": {"Vzz_1e21_V_per_m2": 17.5, "asymmetry": 0.1}, "Ga": {"Vzz_1e21_V_per_m2": -2.74, "asymmetry": 0.81, "Vzz_axis": "at 40° to its shortest bond (to O)", "isotope": "69Ga", "quadrupole_coupling_size_MHz": 11.3, "highest_NQR_line_MHz": 6.26}, "V": {"Vzz_1e21_V_per_m2": 1.64, "asymmetry": 0.56, "isotope": "51V", "quadrupole_coupling_size_MHz": 2.06, "highest_NQR_line_MHz": 0.426}, "O1": {"Vzz_1e21_V_per_m2": 5.32, "asymmetry": 0.72, "isotope": "17O", "quadrupole_coupling_size_MHz": 3.3, "highest_NQR_line_MHz": 0.913}, "O2": {"Vzz_1e21_V_per_m2": 5.17, "asymmetry": 0.62, "isotope": "17O", "quadrupole_coupling_size_MHz": 3.2, "highest_NQR_line_MHz": 0.902}, "O3": {"Vzz_1e21_V_per_m2": -9.28, "asymmetry": 0.22, "isotope": "17O", "quadrupole_coupling_size_MHz": 5.74, "highest_NQR_line_MHz": 1.71}}}, "ground_state": {"method": "r²SCAN+U", "program": "dft", "energy_above_hull_meV_per_atom": 43, "magnetic_order": "antiferromagnetic", "kind_of_order_is_decided_in_this_method": false}, "notes_on_the_results": {"notes": ["By Löwdin's projections, Ga's p orbital along the axis of Vzz holds 0.44 electrons, and the two across it 0.42 each on average. These counts move charge from anions to cations, so they compare only between sites with like neighbours, and to about 0.03 electron. In our tests an imbalance of under 0.2 electron followed the gradient poorly.", "Where the asymmetry is near 1, Vzz's sign and axis say little.", "The remaining notes are on the crystal's structure and ground state.", "The magnetic order is undecided, since the lowest states are too close to rank with confidence.", "The gap depends on the order: in r²SCAN+U and on the same k-points, another state, with a net moment of 5.0 μB per formula unit, has a gap that is 0.09 eV narrower.", "The electrons with a U may settle in several states, and this is the lowest that a search found in this cell."]}, "run_times": {"this_property": ["r²SCAN+U single point with electric field gradients (40 atoms, 96 k-points, spin-polarised): 74 s on 16 vCPUs (AMD EPYC).", "r²SCAN+U single point (40 atoms, 96 k-points, spin-polarised): 1.9 min on 16 vCPUs (AMD EPYC).", "Together these used 50 vCPU-minutes."]}}